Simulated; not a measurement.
{"formula": "Bi2Se2S", "space_group": "Pnma", "property": "point defect", "of": {"defect": "interstitial Se"}, "method": {"name": "HSE06 supercell at one k-point, with the atoms held where r²SCAN+rVV10 left them after a search in PBEsol, and corrected for its size", "program": "VASP 6.6.1, with our DFT code for the band gap and the permittivities, and pydefect 0.10.1 for the correction"}, "notes": ["Charges from +2 to −2 were calculated, in a supercell of 60 atoms whose images lie 11.4 Å apart. There, at one mean-value k-point, away from Γ, VASP relaxed 22 defect structures with PBEsol, and then, with r²SCAN+rVV10, the best at each charge that the defect held. A relaxation stops, often at its first step in the second functional, once it is predicted to gain under 4 meV more in the first or 8 meV in the second, and that gain is counted. One that runs out of steps may have up to 50 meV left. The size correction (after Kumagai and Oba) uses a static permittivity of 21 to 110 by axis.", "Only its likeliest places were calculated, so a lower one may have been missed. Only the nearest neighbours are listed, so longer bonds may be left out.", "The remaining notes are on the crystal's structure and ground state.", "Without spin–orbit coupling, the gap in r²SCAN+rVV10 of a compound of Pb, Bi or Po can be far wider than the real one, as it is in PbTe and Bi₂Te₃.", "With spin–orbit coupling a gap in r²SCAN+rVV10 is usually too narrow, so it needn't be nearer the real one than the gap without."], "caution": "Some of these results are doubtful; see the notes after them.", "values": {"host_band_gap_eV": 1.54, "stable_charges": [2, 0, -2], "transition_levels": [{"charges": "+2/0", "above_valence_band_eV": 0.65, "below_conduction_band_eV": 0.88}, {"charges": "0/-2", "above_valence_band_eV": 1.51, "below_conduction_band_eV": 0.02}]}, "structure": {"cell": {"a": 11.651, "b": 4.084, "c": 11.366}, "sites": [["Bi", "4c", 0.0131, 0.25, 0.1656], ["Bi", "4c", 0.3387, 0.25, 0.9627], ["Se", "4c", 0.0526, 0.25, 0.6337], ["Se", "4c", 0.2217, 0.25, 0.2994], ["S", "4c", 0.3815, 0.25, 0.5546]], "relaxed_in": "r²SCAN+rVV10", "starting_structure": "a calculated one from the Materials Project"}, "ground_state": {"method": "r²SCAN+rVV10", "program": "our DFT code", "energy_above_hull_meV_per_atom": 9, "magnetic_order": "none"}, "notes_on_the_results": {"notes": ["VASP then ran HSE06 on five of the defect's structures and on the perfect cell, with the atoms held. Those are the states that were stable in r²SCAN or might become so, and the hybrid hasn't tested any other charge. The valence-band top is the perfect cell's highest level, moved by r²SCAN's step from its k-point to the true top, and the gap of 1.5 eV is HSE06's by our DFT code. These values leave out spin–orbit coupling, which narrows the ground state's gap by 0.47 eV.", "As the Fermi level rises through the gap, the defect's charge goes from +2 to 0, then −2. (+2/0) lies 0.65 eV above the valence-band top and 0.88 eV below the conduction-band bottom. It takes more than one electron at once (negative U), and there the charge +1 lies 0.33 eV higher. (0/−2) lies 1.51 eV above the valence-band top and 0.02 eV below the conduction-band bottom. It takes more than one electron at once (negative U), and there the charge −1 lies 0.49 eV higher.", "Counting from the valence-band top, the study from r²SCAN+rVV10's energies, in the same gap, has (+2/0) at 0.64 eV; (0/−2) at 1.43 eV.", "At a charge of −2, it has 3 Bi at 2.76 to 2.81 Å and 3 Se at 2.83 to 2.97 Å. At a charge of 0, it has 1 S at 2.24 Å, 1 Bi at 2.71 Å and 1 Se at 2.79 Å, and one S atom has moved 1.3 Å away from it. At a charge of +2, it has 2 Se at 2.42 Å and 1 Bi at 2.83 Å, and one Bi atom has moved 1.1 Å away from it.", "That near the conduction-band bottom, and at so high a charge, (0/−2) may not lie in the gap at all, given the error of the correction for the cell's size.", "The remaining notes are on the crystal's structure and ground state.", "The crystal lies 9 meV per atom above another structure of this formula, one built by analogy with a form of Bi₂Te₂S, in space group R-3m.", "The ground state's band edges weren't searched for again with spin–orbit coupling, so its gap with that may be too wide."], "on_the_method": {"known_error": "This sort of defect wasn't checked systematically, but donors' levels deeper than 0.1 eV were 0.3 eV from measured ones on average, and anion vacancies' 0.5 eV."}}, "run_times": {"this_property": ["Our DFT code, r²SCAN single point, 2 runs (20 atoms): 18 s (20 k-points) and 24 s (84 k-points) on 4 vCPUs.", "Our DFT code, r²SCAN single point with band energies, 3 runs (20 atoms, 20 k-points): from 26 s (bands at 24 k-points) to 33 s (bands at 18 k-points) on 4 vCPUs (Intel Xeon), summing to 91 s.", "Our DFT code, HSE06 single point with band energies (20 atoms, 32 k-points, bands at 4 k-points): 3.4 min on 32 vCPUs (AMD EPYC).", "Our DFT code, r²SCAN single point with band energies (20 atoms, 63 k-points, bands at 4 k-points): 36 s on 4 vCPUs (AMD EPYC).", "Our DFT code, r²SCAN DFPT Γ-point phonons, permittivity and Born charges with their ground state (20 atoms, 40 k-points, further k-points of its own for the field's response): 3.8 min on 16 vCPUs (AMD EPYC).", "pydefect, finite-size charge corrections, 22 runs: 2 to 5 s each on 4 vCPUs, summing to 68 s.", "Its runs, timed or not, include those on the perfect crystal, and the semilocal search for the defect's structures."]}}